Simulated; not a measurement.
{"formula": "C4H3N3O4Zn", "space_group": "Pca2_1", "property": "spin–orbit splittings at the band edges", "method": {"name": "r²SCAN with spin–orbit coupling", "program": "dft", "known_error": "In our tests on 11 semiconductors with no atom heavier than tellurium, r²SCAN's split-off energies were typically 5% under the measured ones (in Carrier and Wei, arXiv:cond-mat/0403409), while its gaps are usually too narrow, and its spin splittings have had only one test against measurement (Sakano et al., arXiv:1205.3005)."}, "notes": ["The bands, and so the gap, were made self-consistent with spin–orbit coupling, with no atom moved.", "Coordinates of k are in the reciprocal axes of the conventional cell.", "The remaining notes are on the crystal's structure and ground state.", "The gap in r²SCAN+rVV10 is typically 20 to 30% too narrow, by our tests."], "structure": {"cell": {"a": 13.982, "b": 4.546, "c": 10.662}, "sites": [["Zn", "4a", 0.1478, 0.215, 0], ["C", "4a", 0.0346, 0.7436, 0.0199], ["C", "4a", 0.1324, 0.9736, 0.7387], ["C", "4a", 0.1813, 0.9691, 0.6253], ["C", "4a", 0.2366, 0.207, 0.2591], ["O", "4a", 0.0209, 0.0171, 0.0191], ["O", "4a", 0.0876, 0.4084, 0.2557], ["O", "4a", 0.1158, 0.6333, 0.9991], ["O", "4a", 0.1766, 0.4648, 0.4224], ["N", "4a", 0.1623, 0.3701, 0.3151], ["N", "4a", 0.1853, 0.1258, 0.823], ["N", "4a", 0.2354, 0.1171, 0.1395], ["H", "4a", 0.0267, 0.4008, 0.5383], ["H", "4a", 0.064, 0.8789, 0.7621], ["H", "4a", 0.1606, 0.8716, 0.5374]], "relaxed_in": "r²SCAN+rVV10", "starting_structure": "a measured one from the Crystallography Open Database"}, "values": {"r²SCAN_gap_without_the_coupling_eV": 2.59, "r²SCAN_gap_with_the_coupling_eV": 2.59, "valence_top_at": "zone-boundary point k = (0, 0.5, 0)", "conduction_bottom_at": "zone-boundary point k = (0, 0.5, 0)", "valence_spin_splitting_meV": 0, "valence_spin_splitting_coefficient_α_eV_Å": "under 0.05", "conduction_spin_splitting_meV": 0, "conduction_spin_splitting_coefficient_α_eV_Å": "under 0.05"}, "ground_state": {"method": "r²SCAN+rVV10", "program": "dft", "energy_above_hull_meV_per_atom": 388, "magnetic_order": "none"}, "notes_on_the_results": {"notes": ["Without the coupling, neither edge is a threefold level that lies clear of the other bands, so no split-off energy is given.", "Spins at the valence edge: the band's two branches lie within 1 meV of each other. Near the zone-boundary point k = (0, 0.5, 0) they have no splitting that is linear in k, or one with a coefficient under 0.05 eV Å.", "Spins at the conduction edge: the band's two branches lie within 1 meV of each other. Near the zone-boundary point k = (0, 0.5, 0) they have no splitting that is linear in k, or one with a coefficient under 0.05 eV Å."]}, "run_times": {"this_property": ["r²SCAN single point (60 atoms, 16 k-points): 33 s on 4 vCPUs (AMD EPYC).", "r²SCAN single point (60 atoms, 60 k-points): 25 s on 16 vCPUs (AMD EPYC).", "r²SCAN single point with band energies, 3 runs (60 atoms, 16 k-points): from 20 s (bands at 7 k-points) to 38 s (bands at 47 k-points) on 16 vCPUs (AMD EPYC), summing to 80 s.", "r²SCAN+SOC single point with band energies (60 atoms, 16 k-points, with a search for the band edges over many further k-points): 3.9 min on 16 vCPUs (AMD EPYC).", "Together these used 92 vCPU-minutes."]}}